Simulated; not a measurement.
{"property": "capture of carriers at a defect's level", "host": "wurtzite GaN", "formula": "GaN", "space_group": "P6_3mc", "defect": "Be on a site of Ga next to Mn on a site of Ga", "symbol": "Be_Ga–Mn_Ga", "level": "(-1/-2)", "series": ["Capture at the levels of Be_Ga–Mn_Ga in wurtzite GaN", "Capture at the (-1/-2) level of Be_Ga in wurtzite GaN, alone and with a neighbouring defect", "Capture at the (-1/-2) level of Mn_Ga in wurtzite GaN, alone and with a neighbouring defect"], "method": "Every value is calculated by DFT, and not measured, in our plane-wave PAW DFT code. Each is under its method's name: the screened hybrid HSE06; DD-r²SCAN, which is r²SCAN with a share of 1/ε∞ = 0.184 of unscreened exact exchange; the middle-range hybrid HISS; or plain r²SCAN, whose gap is too narrow. The cell has 156 sites, on r²SCAN's lattice, with one mean-value k-point and smooth cutoffs centred on 480 eV (HSE06 and HISS) and 510 eV (DD-r²SCAN and r²SCAN). Each charge's start came from a search of many sites, shapes and spins in r²SCAN and HSE06, on an earlier build. HSE06 relaxed those starts. To find two states that a downhill path joins, one charge's structure is then given the other charge and relaxed. Each method relaxed both states at those spins, and followed each along the line through the minima, with closed shells kept unpolarised. Lower electronic states were searched for at both minima's structures, and not at the other points. The points take a looser SCF tolerance than the default, which moved a test's energy by under 0.2 meV. Where the carrier leaves its orbital on the defect, the difference of the two curves is extended as a straight line. Levels have Kumagai and Oba's correction (Phys. Rev. B 89, 195205), and count from that method's own band edges. The ions beyond the cell are added, as a second vibration that a point charge displaces, to the relaxation energies, Huang–Rhys factors, light, barriers and cross-sections. Cross-sections follow Alkauskas, Yan and Van de Walle (Phys. Rev. B 90, 075202), on each method's anharmonic curves. All take HSE06's electron–phonon coupling with the bands within 26 meV of the edge, uncorrected for the cell's charge, and a point charge's Sommerfeld factor at HSE06's harmonic mean mass. That analysis is by our own code. There is no spin–orbit coupling, dispersion term, vibrational entropy or narrowing of the gap by vibrations.", "lab_check": {"result": "This kind missed most of the marks that were set before it was compared with measurements. Only its levels passed. The figures are HSE06's, mostly for Si, Ge and GaN, and no gate oxide or silicon nitride was checked.", "levels": "Passed in HSE06 and DD-r²SCAN, and missed in the other two. 55 of 57 were found, and missed by 0.13 eV on average (10% of the gap), and by up to 0.67. DD-r²SCAN's missed by 0.13, HISS's by 0.18 and r²SCAN's by 0.28. Differences within a host missed by 0.14 eV, which is 90% of their mean size, though those over 0.2 eV had the right sign in 93% of pairs. The only three in oxides (Ga₂O₃ and ZnO) were all about 0.4 eV too shallow (34 to 71% of their depth). HSE06's gaps of GaN and AlN are 8% too narrow, and the other hybrids' 5 to 16% too wide. Oxides' gaps may be further off.", "relaxation_energies": "Missed. 20 were too large by 0.17 eV on average (53% of the measured mean), as an offset and not a factor, and the other hybrids' were larger still. In GaN about 0.07 eV of that comes from how the measured ones are defined. Changes within a host were good to 28%, and those over 0.1 eV had the right sign in 96% of pairs. Ten phonon energies were 37% too low, largely as they leave out the ions beyond the cell.", "light": "Missed. All 16 energies were too low, by 0.45 eV on average (17%; DD-r²SCAN's missed by 12% and HISS's by 11%) and by up to 1.3 in ZnO, though changes over 0.2 eV within a host all had the right sign. Ten widths in GaN were within 11% on average, but their order was unreliable.", "cross_sections": "Missed badly. 30 of 44 got a value. The 16 that release under three times their relaxation energy were off by a median factor of 10, and by up to 10⁵. The other 14 were off by a median factor of about 6,000, and by up to 10¹⁰ or more, nearly all too low, as were all 7 at attractive centres.", "barriers": "Missed. The cross-sections' own had a value for only 11, which missed by 0.02 eV on average, or as much as their size. Of the 16 classical barriers on the curves, 8 were under 0.1 eV, and the rest were 0.12 to 2.3 eV. So a high barrier or a small cross-section here doesn't show that the real capture is slow."}, "known_error": "A random sample, of 69 levels of 25 defects, was repeated in HSE06 in a cell about twice as large, at one k-point. In gaps over 2 eV the levels moved by 0.3% of the gap on average, the relaxation energies by 1.5% of their mean and the barriers by 5% of theirs. In narrower gaps those were 1.3%, 7% and 27%, the last mostly in a few cases. Cross-sections typically moved under twofold, but at worst by over 10⁵ (in Ge). By the later, fuller set of those repeats, about one in nine distances between the minima, and one in seven Huang–Rhys factors, moved by 10% or more. Searching 26 crossings in all coordinates changed their barriers by about 20% of their mean, and lowered 5 by over 0.1 eV. In a small cell, VASP's HSE06 repeated 172 sums of the two relaxation energies to 0.3% of their mean in the wider gaps, and to 0.5% in the narrower. In one more it ended in another electronic state, and was 55% higher. A barrier that rests on an extended curve is rough. Searching 61 defects again, with three times the random moves, found a lower state at 7 of their 183 stable charges (4%).", "definitions": "Q is the mass-weighted distance along the straight line from the higher charge's minimum (x = 0) to the lower's (x = 1). A charge's relaxation energy is its energy at the other's structure above its own minimum. Its phonon energy is from the cell's curvature along Q about that minimum, and its Huang–Rhys factor counts the phonons in its relaxation. A barrier on the curves is the least classical energy at which the two states meet, with the carrier at its band's edge. Tunnelling or a crossing off the line can make a real activation energy far lower, and a repulsive centre's field adds to it. Marcus's is (released − λ)²/4λ, for the mean relaxation energy λ, where the two are within twofold. A capture is inverted if it releases more than the final charge's relaxation energy. Light's energies are vertical ones, between the level and that band's edge. They're given where they lie in the gap and both charges keep the carrier on the defect, and don't show that it glows. A width is at half height, for a Gaussian. It takes one vibration along the line for all those in the cell, and so is narrower than they would give wherever soft and stiff ones both take part. A cross-section is for direct capture by many phonons alone, into one final structure, and is the coefficient over √(3kT/m), with the density-of-states mass. It leaves out capture through excited or hydrogen-like states, other vibrations, Auger capture and light, so a real one can be far larger. The carrier is taken to be in its band, though many oxides trap holes by themselves. A host's atom between the sites, with an empty site beside it, has sometimes just swung aside by about 1 Å, with its bonds whole. A small v is a vacancy.", "notes_with_values_in_HSE06_unless_they_name_another_method": ["Some of these results are doubtful; see the notes after them."], "band_gap_eV": {"HSE06": 3.21, "DD-r²SCAN": 3.69, "HISS": 4.06, "r²SCAN": 2.36}, "level_above_valence_band_eV": {"HSE06": 2.14, "DD-r²SCAN": 2.29, "HISS": 2.23, "r²SCAN": 1.93}, "distance_between_the_minima_u½Å": {"HSE06": 1.24, "DD-r²SCAN": 1.22, "HISS": 1.25, "r²SCAN": 1.18}, "longest_move_of_an_atom_Å": {"HSE06": 0.16, "DD-r²SCAN": 0.16, "HISS": 0.17, "r²SCAN": 0.15}, "part_of_each_relaxation_energy_from_ions_beyond_the_cell_eV": 0.14, "states": [{"charge": -1, "net_spin_μB": 4, "structure_in_HSE06": "One Be lies on a 4-fold site of Ga, with 4 N at 1.82 to 1.83 Å. One Mn lies on a 4-fold site of Ga, with 4 N at 1.91 to 2.04 Å. Those two atoms are 3.13 Å apart.", "relaxation_energy_eV": {"HSE06": 0.64, "DD-r²SCAN": 0.63, "HISS": 0.68, "r²SCAN": 0.57}, "phonon_energy_meV": {"HSE06": 56, "DD-r²SCAN": 55, "HISS": 57, "r²SCAN": 53}, "Huang_Rhys_factor": {"HSE06": 11.0, "DD-r²SCAN": 10.0, "HISS": 11.0, "r²SCAN": 9.6}}, {"charge": -2, "net_spin_μB": 5, "structure_in_HSE06": "One Be lies on a 4-fold site of Ga, with 4 N at 1.75 to 1.86 Å. One Mn lies on a 4-fold site of Ga, with 4 N at 2.06 to 2.09 Å. Those two atoms are 3.11 Å apart.", "relaxation_energy_eV": {"HSE06": 0.72, "DD-r²SCAN": 0.72, "HISS": 0.8, "r²SCAN": 0.63}, "phonon_energy_meV": {"HSE06": 55, "DD-r²SCAN": 55, "HISS": 58, "r²SCAN": 53}, "Huang_Rhys_factor": {"HSE06": 12.0, "DD-r²SCAN": 12.0, "HISS": 13.0, "r²SCAN": 11.0}}], "electron_capture": {"reaction": "Be_Ga–Mn_Ga(-1) + e⁻ → Be_Ga–Mn_Ga(-2)", "centre": "repulsive", "energy_released_eV": {"HSE06": 1.08, "DD-r²SCAN": 1.4, "HISS": 1.83, "r²SCAN": 0.44}, "barrier_on_the_curves_eV": {"HSE06": 0.04, "DD-r²SCAN": 0.14, "HISS": 0.29, "r²SCAN": 0.01}, "Marcus's_barrier_eV": {"HSE06": 0.06, "DD-r²SCAN": 0.19, "HISS": 0.4, "r²SCAN": 0.01}, "emitted_light_eV": {"HSE06": 0.35, "DD-r²SCAN": 0.67, "HISS": 1.02}, "its_width_at_0_K_eV": {"DD-r²SCAN": 0.52, "HISS": 0.56}, "absorbed_light_that_frees_the_carrier_eV": {"HSE06": 1.72, "DD-r²SCAN": 2.02, "HISS": 2.5, "r²SCAN": 1.01}, "direct_multiphonon_cross_section_at_300_K_cm²": {"HSE06": 1.2e-18, "DD-r²SCAN": 1.5e-19, "HISS": 9.9e-21, "r²SCAN": 1.4e-18}, "its_range_among_the_hybrids_in_decades": 2.1, "in_HSE06": {"coupling_eV_per_u½Å": 0.0066, "coupling_taken_at": "Be_Ga–Mn_Ga(-2)", "Sommerfeld_factor_at_300_K": 0.034, "coefficient_at_300_K_cm³_per_s": 3e-11, "cross_section_cm²": {"150 K": 4.1e-19, "450 K": 1.9e-18}, "its_activation_energy_near_300_K_eV": 0.03}}, "hole_capture": {"reaction": "Be_Ga–Mn_Ga(-2) + h⁺ → Be_Ga–Mn_Ga(-1)", "centre": "attractive", "energy_released_eV": {"HSE06": 2.14, "DD-r²SCAN": 2.29, "HISS": 2.23, "r²SCAN": 1.93}, "barrier_rests_on_an_extended_curve_in": "HSE06, DD-r²SCAN, HISS and r²SCAN", "barrier_on_the_curves_eV": {"HSE06": 1.5, "DD-r²SCAN": 1.96, "HISS": 1.61, "r²SCAN": 1.12}, "Marcus's_barrier_eV": {"HSE06": 0.78, "DD-r²SCAN": 0.97, "HISS": 0.75, "r²SCAN": 0.74}, "emitted_light_eV": {"HSE06": 1.5, "DD-r²SCAN": 1.67, "HISS": 1.56, "r²SCAN": 1.36}, "its_width_at_0_K_eV": {"HSE06": 0.44, "DD-r²SCAN": 0.44, "HISS": 0.45, "r²SCAN": 0.42}, "absorbed_light_that_frees_the_carrier_eV": {"HSE06": 2.86, "DD-r²SCAN": 3.02, "HISS": 3.04}, "doubts_on_the_cross_section": "In HSE06 the capture releases over three times its relaxation energy, where one vibration gives far too little, and other routes usually take over. An attractive centre often captures much faster through its hydrogen-like states.", "direct_multiphonon_cross_section_at_300_K_cm²": {"HSE06": 9.1e-23, "DD-r²SCAN": 2e-24, "HISS": 3.6e-23, "r²SCAN": 9e-22}, "its_range_among_the_hybrids_in_decades": 1.7, "in_HSE06": {"coupling_eV_per_u½Å": 0.0069, "coupling_taken_at": "Be_Ga–Mn_Ga(-1)", "Sommerfeld_factor_at_300_K": 23.0, "coefficient_at_300_K_cm³_per_s": 9.1e-16, "cross_section_cm²": {"150 K": 6.3e-23, "450 K": 2.9e-22}, "its_activation_energy_near_300_K_eV": 0.05}}, "agreement_between_methods": {"the_level_lies": {"in the gap's upper half": "HSE06, DD-r²SCAN, HISS and r²SCAN"}, "the_lower_barrier_on_the_curves_is": {"the electron's": "HSE06, DD-r²SCAN, HISS and r²SCAN"}, "the_electron's_capture_is": {"inverted": "HSE06, DD-r²SCAN and HISS", "not inverted": "r²SCAN"}, "the_hole's_capture_is": {"inverted": "HSE06, DD-r²SCAN, HISS and r²SCAN"}, "range_of_λ_among_the_hybrids_as_percent_of_its_mean": 9}, "atoms_in_HSE06": {"orbital_that_takes_the_carrier": "By Löwdin's projections at x = 0.5 and one k-point, which can make like atoms differ, it has 42% on Mn1 (mostly d), 26% on N4 (mostly p) and 12% on N5 (mostly p), and 2% on the half of the atoms that is furthest from the defect.", "bonds_and_near_distances_that_change_most_Å_from_-1_to_-2": ["N4–Mn1 1.915 → 2.064", "N5–Mn1 1.955 → 2.070", "N4–Be1 1.834 → 1.750", "N4–Ga2 1.966 → 1.897", "Ga1–N4 1.966 → 1.898", "Ga3–N5 1.957 → 1.892"], "columns": "atom | place at x = 0, in Å from the defect's middle | move to x = 1, in Å | moments at x = 0 and 1, in μB | Bader charges likewise", "nearest_atoms": ["Be1 | 0.79 -0.46 1.27 | -0.05 0.03 0.02 | 0.01 0.01 | 1.72 1.72", "Mn1 | -0.79 0.46 -1.27 | -0.01 0.01 0.01 | 3.69 4.41 | 1.55 1.32", "N1 | 2.27 0.42 0.67 | -0.01 0.00 -0.01 | 0.00 0.00 | -1.80 -1.79", "N2 | 0.77 -2.18 0.67 | -0.01 0.01 -0.01 | 0.00 0.00 | -1.80 -1.79", "N3 | 0.76 -0.44 3.10 | 0.01 -0.01 0.04 | 0.00 0.00 | -1.79 -1.79", "N4 | -0.70 0.40 0.64 | -0.02 0.01 0.16 | -0.06 0.07 | -1.67 -1.86", "N5 | 0.79 -0.46 -1.95 | 0.07 -0.04 -0.08 | 0.02 0.07 | -1.65 -1.72", "N6 | -0.84 2.37 -1.97 | 0.01 0.05 -0.04 | 0.07 0.07 | -1.71 -1.73", "N7 | -2.47 -0.46 -1.97 | -0.04 -0.03 -0.04 | 0.08 0.07 | -1.71 -1.73", "Ga1 | -0.80 2.27 1.24 | -0.01 -0.02 0.03 | 0.01 0.02 | 1.67 1.67", "Ga2 | -2.37 -0.45 1.24 | 0.02 0.02 0.03 | 0.01 0.02 | 1.67 1.67", "Ga3 | 0.75 -0.44 -3.90 | 0.01 -0.01 -0.01 | 0.01 0.02 | 1.68 1.68"]}, "curves_in_HSE06": {"columns": "x | Q in u½Å | the cell's energy in eV above its own minimum, of Be_Ga–Mn_Ga(-1) | of Be_Ga–Mn_Ga(-2). Brackets mark a point that the curve leaves out, as one charge's electrons are changing their state there or before it, and a dash one that wasn't obtained.", "points": ["-1.93 | -2.39 | 2.621 | –", "-1.46 | -1.80 | 1.421 | (3.619)", "-0.99 | -1.22 | 0.621 | 2.425", "-0.51 | -0.63 | 0.156 | 1.360", "0.00 | 0.00 | 0.000 | 0.579", "0.25 | 0.31 | 0.034 | 0.321", "0.50 | 0.62 | 0.133 | 0.141", "0.75 | 0.93 | 0.289 | 0.035", "1.00 | 1.24 | 0.498 | 0.000", "1.50 | 1.85 | 1.051 | 0.133", "2.07 | 2.55 | 1.854 | 0.588", "2.67 | 3.29 | (2.868) | 1.387", "3.31 | 4.09 | – | 2.585"]}, "repeats": {"HSE06_in_72_sites_at_one_k_point": {"level_above_valence_band_eV": 2.16, "distance_u½Å": 1.12, "relaxation_energies_eV": [0.63, 0.71], "barriers_eV": {"electron": 0.04, "hole": 1.52}, "sum_of_that_cell's_own_two_relaxation_energies_at_those_structures_eV": {"HSE06 in our DFT code": 0.973, "HSE06 in VASP 6.6.1, at 600 eV": 0.966, "the RPA on HSE06's orbitals, in our DFT code, for which one k-point is rough, above all in a narrow gap": 0.995}}, "HSE06_in_312_sites_at_one_k_point": {"level_above_valence_band_eV": 2.13, "distance_u½Å": 1.29, "relaxation_energies_eV": [0.65, 0.72], "barriers_eV": {"electron": 0.04, "hole": 1.47}, "cross_sections_at_300_K_cm²": {"electron": 1.7e-18, "hole": 3.5e-21}}}, "host_crystal": {"primitive_cell_Å": ["3.1839 0.0000 0.0000", "-1.5920 2.7574 0.0000", "0.0000 0.0000 5.1846"], "supercell_matrix": [[3, -1, 1], [-2, -3, 2], [1, -2, -2]], "nearest_image_Å": 12.6, "means_over_directions_in_r²SCAN": {"optical_permittivity": 5.43, "static_permittivity": 9.95, "mean_longitudinal_optical_phonon_meV": 91}, "masses_of_one_band_and_valley_in_HSE06": {"electron": {"density_of_states": 0.2, "harmonic_mean": 0.2}, "hole": {"density_of_states": 1.4, "harmonic_mean": 0.51}}}, "notes_on_the_results": {"notes_with_values_in_HSE06_unless_they_name_another_method": ["In the search for starts this pair at -2 lay above its separated parts at every Fermi level, so there it isn't bound, and would last only while they can't move."]}, "run_times": ["HSE06 relaxation and search for lower electronic states in our DFT code, 3 runs (156 atoms): 35 to 56 s each on one H100.", "HSE06 in our DFT code: both charges' relaxations, the points of both curves, and the searches for lower electronic states, 3 runs (72 to 312 atoms): 128 to 797 s each on one H100.", "HSE06 relaxation of the perfect supercell, and band edges in the primitive cell, in our DFT code, 2 runs (156 to 312 atoms): 19 to 22 s each on one H200.", "HSE06 electron–phonon couplings with the band edges in our DFT code, 2 runs (156 to 312 atoms): 162 to 737 s each on one H100.", "DD-r²SCAN in our DFT code: both charges' relaxations, the points of both curves, and the searches for lower electronic states (156 atoms): 325 s on one H100.", "DD-r²SCAN relaxation of the perfect supercell, and band edges in the primitive cell, in our DFT code (156 atoms): 17 s on one H200.", "HISS in our DFT code: both charges' relaxations, the points of both curves, and the searches for lower electronic states (156 atoms): 339 s on one H100.", "HISS relaxation of the perfect supercell, and band edges in the primitive cell, in our DFT code (156 atoms): 28 s on one H200.", "r²SCAN in our DFT code: both charges' relaxations, the points of both curves, and the searches for lower electronic states (156 atoms): 1,356 s on 32 vCPUs (AMD EPYC 9755).", "r²SCAN relaxation of the perfect supercell, and band edges in the primitive cell, in our DFT code (156 atoms): 12 s on one H200.", "HSE06 relaxation of the perfect supercell, and band edges in the primitive cell, in our DFT code (72 atoms): 15 s on one H100.", "two points in the RPA on HSE06's orbitals in our DFT code, in the small cell, 2 runs (72 atoms): 167 to 175 s each on one H100."]}